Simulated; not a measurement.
{"formula": "AgMgPt2O6", "space_group": "Cmmm", "property": "dielectric response", "method": {"name": "r²SCAN finite displacements for the vibrations and the Born charges, by forces and Berry phases, and HSE06 perturbation theory for the electronic permittivity, at 0 K, in its magnetic order", "program": "dft", "known_error": "In our tests of this method on magnetic insulators in which HSE06 gave a value, most of them with a U, the electronic permittivity was typically 5% from the measured one (12 crystals, whose mean errors reached 10%), and the static one typically 7% (15, many measured at room temperature, whose mean errors reached 21%), but no tested crystal had a moment on a 4d or 5d metal."}, "notes": ["Perturbation theory here doesn't take r²SCAN with spin, so the electronic permittivity is HSE06's, on the same structure.", "The indices and the reflectance, at normal incidence, hold well below the gap and above the vibrations, and the polarisability is by Clausius and Mossotti's relation. A single permittivity is a mean over directions, and the single index and the reflectance follow from the mean electronic permittivity. The principal indices are listed lowest first, and the birefringence is their spread.", "Tensors have x along a and y in the plane of a and b, and a Born tensor is that of the atom at its site's listed position, with a row for each direction of the field. An element's sites are numbered in the structure's order.", "The listed frequencies are harmonic, at Γ and transverse, with each degenerate set given once. Stability away from Γ wasn't calculated.", "The values leave out spin–orbit coupling.", "The remaining notes are on the crystal's structure and ground state.", "r²SCAN can choose the wrong magnetic order, or give one to a crystal that really has none."], "caution": "Some of these results are doubtful; see the notes after them.", "values": {"static_permittivity": 11.5, "electronic_permittivity": 7.06, "ionic_permittivity": 4.39, "refractive_index": 2.66, "principal_refractive_indices": [2.602, 2.62, 2.749], "birefringence": 0.147, "reflectance_below_the_gap": 0.205, "electronic_polarisability_Å3_per_formula_unit": 18.4, "static_permittivity_tensor": [[11.8, 0, 0], [0, 12.0, 0], [0, 0, 10.5]], "electronic_permittivity_tensor": [[7.55, 0, 0], [0, 6.77, 0], [0, 0, 6.87]], "born_charges_e": [{"site": "Ag", "mean": 2.05, "tensor": [[2.39, 0, 0], [0, 3.3, 0], [0, 0, 0.45]]}, {"site": "Mg", "mean": 2.22, "tensor": [[2.0, 0, 0], [0, 2.79, 0], [0, 0, 1.87]]}, {"site": "Pt", "mean": 2.56, "tensor": [[1.62, -1.71, 0], [-1.92, 1.23, 0], [0, 0, 4.83]]}, {"site": "O1", "mean": -1.63, "tensor": [[-2.9, 0, 0], [0, -1.23, 0], [0, 0, -0.76]]}, {"site": "O2", "mean": -1.53, "tensor": [[-0.46, -0.53, 0], [-0.16, -1.53, 0], [0, 0, -2.62]]}], "infrared_active_frequencies_cm-1": [103, 129, 137, 166, 211, 226, 230, 240, 386, 406, 467, 520, 565, 603, 657, 697], "permittivity_that_each_adds": [0.01, 0.26, 0.26, 0.6, 0.16, 0.01, 0.9, 0.27, 0.19, 0.0, 0.14, 0.14, 0.86, 0.39, 0.17, 0.02], "other_optical_frequencies_cm-1": [111, 278, 307, 327, 466, 535, 563, 574, 606, 637, 676], "highest_polar_longitudinal_frequency_cm-1": 703}, "structure": {"cell": {"a": 7.218, "b": 10.057, "c": 3.171}, "sites": [["Ag", "2a", 0, 0, 0], ["Mg", "2b", 0.5, 0, 0], ["Pt", "4f", 0.25, 0.25, 0.5], ["O", "4j", 0, 0.3477, 0.5], ["O", "8p", 0.2221, 0.1292, 0]], "relaxed_in": "r²SCAN", "starting_structure": "a calculated one, made by putting other elements into a structure from the Materials Project or the Crystallography Open Database and relaxing it with the learned potential PET-OMat"}, "ground_state": {"method": "r²SCAN", "program": "dft", "energy_above_hull_meV_per_atom": 40, "magnetic_order": "antiferromagnetic"}, "notes_on_the_results": {"notes": ["Of the 4.39 that the ions add to the mean permittivity, 0.90 comes from the vibration at 230 cm⁻¹ (kinetic energy 47% Ag, 32% Pt and 17% Mg), 0.86 from that at 565 cm⁻¹ (89% O and 11% Pt) and 0.60 from that at 166 cm⁻¹ (79% Mg and 13% Pt). The lowest vibration that adds 0.1 or more is at 129 cm⁻¹ (52% Pt, 26% Ag and 15% Mg), and adds 0.26. The polar vibrations' mean frequency, weighted by what each adds and taken over inverse squares, is 229 cm⁻¹.", "The lowest optical vibration's kinetic energy is 82% Ag and 14% Pt, and the highest one's 91% O.", "Where the gap without exact exchange is narrow or closed, as it is here, HSE06's electronic permittivity can be far off.", "The structure's symmetry forbids piezoelectricity.", "For comparison, the crystal was relaxed again and calculated wholly in PBEsol, with a U of 5 eV on Ag. Its volume there is 0.3% smaller. Its gap on the k-mesh is then 0.14 eV. That gives a mean electronic permittivity of 11.16 and a static one of 15.3, with the lowest vibration at 90 cm⁻¹. That relaxation, and any run in PBEsol with phonons or Berry phases, count in this record's times, but not in its values.", "The remaining notes are on the crystal's structure and ground state.", "Without a U, the gap in r²SCAN of a compound with moments on an open d shell can be several times too narrow."]}, "run_times": {"this_property": ["r²SCAN finite-difference Γ-point phonons with their ground state (20 atoms, 192 k-points, spin-polarised): 14 min on 16 vCPUs (Intel Xeon).", "r²SCAN single point with Berry-phase polarisation, 14 runs (20 atoms, 6×6×6 k-mesh, spin-polarised): 20 to 65 s each on 16 vCPUs, summing to 8.7 min.", "HSE06 single point (20 atoms, 45 k-points, spin-polarised): 50 s on 16 vCPUs (Intel Xeon).", "HSE06 DFPT permittivity and Born charges with their ground state (20 atoms, 45 k-points, further k-points of its own for the field's response, spin-polarised): 4.5 min on 32 vCPUs (AMD EPYC).", "PBEsol+U single point, 4 runs (20 atoms, spin-polarised): from 8 s (3×3×3 k-mesh, light settings) to 15 s (48 k-points) on 4 vCPUs (AMD EPYC), summing to 44 s.", "PBEsol+U single point, 2 runs (20 atoms, spin-polarised): 12 s (192 k-points) and 16 s (6×6×6 k-mesh) on 16 vCPUs (AMD EPYC).", "PBEsol+U search for the lowest filling of the orbitals, 2 runs (20 atoms, 16 k-points, spin-polarised, light settings): 9 to 10 s each on 4 vCPUs (AMD EPYC).", "PBEsol+U relaxation (20 atoms, 75 k-points, spin-polarised, 5 steps): 12 s on 16 vCPUs (AMD EPYC).", "PBEsol+U single point with band energies, 2 runs (20 atoms, 192 k-points, spin-polarised): 11 s (bands at 8 k-points) and 19 s (bands at 102 k-points) on 16 vCPUs (AMD EPYC).", "PBEsol+U DFPT Γ-point phonons, permittivity and Born charges with their ground state (20 atoms, 192 k-points, 8×8×8 k-mesh for the field's response in a reduced basis, spin-polarised): 17 min on 32 vCPUs (Intel Xeon).", "Together these used 18 vCPU-hours."]}}